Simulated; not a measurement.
{"material": "Fe(110) on Ta₃N₅(011) (pseudobrookite structure)", "family": "metal films on covalent crystals", "design": {"metal": "Fe(110)", "substrate": "Ta3N5(011)"}, "interface": "Fe(110) on Ta₃N₅(011) (pseudobrookite structure)", "metal_structure": "bcc", "model": "A clean film on a clean face, at 0 K. It is strained to a common cell with at least six of its atoms to a layer, and never to a smaller one or a multiple of that, even where the two lattices match, so it usually meets the face at many different sites. The work of adhesion is the work to part them, or twice the metal's surface energy if that is less. The contact angle follows from it by the Young–Dupré equation.", "method": "r²SCAN+rVV10 with PAW at 450 eV, in the DFT code. The learned potential PET-MAD searched for the face's reconstruction and the film's placing, and DFT relaxed the lowest that it found, with the ceramic's lower half held and the film's outer layers rigid. There is no dipole correction. Each material's crystal and surface energy, and an insulator's band edges, were calculated once beforehand, and aren't among this design's timed runs.", "check_against_measurements": {"summary": "This method failed its check. The work of adhesion was compared with published wetting, mostly read at second hand. Nearly all is of liquid drops, whose works were divided by 0.78, the median ratio of the liquids' measured tensions to the calculated surface energies. On 27 pairs, changes were 0.65 J/m² off, where 0.45 was allowed and predicting none gives 0.61, and the values were 0.7 J/m² too high on average, perhaps because the measured faces were oxidised. Changes of metal on one crystal were 0.44 off, against 0.70, and changes of crystal 0.92, against 0.36. The angle was not scored, and the height and the barrier are unchecked. Only six of the listed crystals were compared, and no film of Sb, Bi or a compound.", "properties": {}}, "known_limit": "The work to part is the strained film's, while the metal's surface energy is the unstrained one. The contact angle, the cap on the work of adhesion and any interface energy therefore mix the two, and may be biased where the strain changes the film's area by over 5%, as it does in this cell. The size of that bias wasn't calculated.", "warnings": ["A barrier below about 1 eV may be no barrier at all, since r²SCAN's Fermi level stops near its own conduction edge, which lies up to 0.8 eV below HSE06's.", "PET-MAD has no spin and distorts iron films, so this placing is little better than random. A defect left in the film can lower the work by about 0.25 J/m².", "The pair was screened for reactions by a potential with no spin, which can miss this metal's."], "caution": "Some of these results are doubtful; see the notes after them.", "work_of_adhesion_J_per_m2": 1.79, "work_to_part_J_per_m2": 1.79, "work_to_part_before_sides_relax_J_per_m2": 4.18, "work_to_part_by_PET_MAD_J_per_m2": 3.26, "given_back_as_sides_relax_J_per_m2": {"film": 1.37, "ceramic": 1.03}, "contact_angle_degrees": 112, "metal_surface_energy_J_per_m2": 2.84, "ceramic_surface_energy_mean_of_both_faces_J_per_m2": 1.81, "first_layer_above_highest_ceramic_atom_angstrom": 0.45, "first_layer_to_nearest_ceramic_atom": {"Fe–N": {"least_angstrom": 1.9, "mean_angstrom": 2.12, "film_atoms": 18, "film_atoms_near_the_least": 14, "near_means_within_angstrom": 0.35}, "Fe–Ta": {"least_angstrom": 2.58, "mean_angstrom": 2.83, "film_atoms": 18, "film_atoms_near_the_least": 13, "near_means_within_angstrom": 0.35}}, "in_the_top_angstrom_of_a_cell_of_the_bare_face": "2 N and 1 Ta", "area_angstrom2": 112.2, "film_principal_strains": [0.0432, 0.0371], "angle_as_laid_between_film_shortest_in_plane_bond_and_face_shortest_repeat_degrees": 0.0, "k_mesh": [3, 2, 1], "electron_barrier_with_HSE06_edges_eV": 0.26, "ceramic_HSE06_gap_on_its_mesh_eV": 2.29, "barrier_range_over_the_middle_atoms_eV": 0.93, "barrier_definition": "The bulk's HSE06 conduction edge, lined up on the electrostatic potential at the slab's middle atoms, less the slab's r²SCAN+rVV10 Fermi level. The range is the span of those atoms' line-ups. That span is between single sites of a thin, relaxed slab, and isn't the mean's error. In 173 test designs the innermost atoms alone moved the mean by at most about 0.25 eV.", "bulk_HSE06_and_r2SCAN_edges_seconds_on_16_CPUs": 50, "crystals": ["Ta₃N₅ is indexed in Cmcm, with a = 3.869 Å, b = 10.242 Å, c = 10.269 Å, as DFT relaxed it. It started from the Crystallography Open Database's entry 1005006, which PET-MAD relaxed first."], "structure_relaxed_by_PET_MAD": {"cell_angstrom": [[7.737, 0.0, 0.0], [0.0, 14.504, 0.0], [0.0, 0.0, 28.446]], "elements": ["N", "N", "Ta", "Ta", "N", "N", "N", "N", "Ta", "Ta", "N", "N", "Ta", "Ta", "N", "N", "N", "N", "Ta", "Ta", "N", "N", "Ta", "Ta", "N", "N", "N", "N", "Ta", "Ta", "N", "N", "N", "N", "Ta", "Ta", "N", "N", "N", "N", "Ta", "Ta", "N", "N", "Ta", "Ta", "N", "N", "N", "N", "Ta", "Ta", "N", "N", "Ta", "Ta", "N", "N", "N", "N", "Ta", "Ta", "N", "N", "N", "N", "Ta", "Ta", "N", "N", "N", "N", "Ta", "Ta", "N", "N", "Ta", "Ta", "N", "N", "N", "N", "Ta", "Ta", "N", "N", "Ta", "Ta", "N", "N", "N", "N", "Ta", "Ta", "N", "N", "Fe", "Fe", "Fe", "Fe", "Fe", "Fe", "Fe", "Fe", "Fe", "Fe", "Fe", "Fe", "Fe", "Fe", "Fe", "Fe", "Fe", "Fe", "Fe", "Fe", "Fe", "Fe", "Fe", "Fe", "Fe", "Fe", "Fe", "Fe", "Fe", "Fe", "Fe", "Fe", "Fe", "Fe", "Fe", "Fe", "Fe", "Fe", "Fe", "Fe", "Fe", "Fe", "Fe", "Fe", "Fe", "Fe", "Fe", "Fe", "Fe", "Fe", "Fe", "Fe", "Fe", "Fe", "Fe", "Fe", "Fe", "Fe", "Fe", "Fe", "Fe", "Fe", "Fe", "Fe", "Fe", "Fe", "Fe", "Fe", "Fe", "Fe", "Fe", "Fe"], "positions_angstrom": [[3.867, 0.486, 5.5], [7.736, 0.486, 5.5], [1.933, 0.305, 6.056], [5.802, 0.305, 6.056], [7.736, 6.814, 6.424], [3.868, 6.814, 6.424], [1.934, 9.302, 6.699], [5.802, 9.302, 6.699], [7.737, 8.591, 7.091], [3.868, 8.591, 7.091], [1.933, 13.097, 6.981], [5.802, 13.097, 6.981], [1.934, 11.202, 7.47], [5.802, 11.202, 7.47], [7.736, 3.656, 7.608], [3.868, 3.656, 7.608], [7.737, 10.793, 7.864], [3.868, 10.793, 7.864], [1.933, 3.276, 8.118], [5.802, 3.276, 8.118], [1.933, 1.162, 7.839], [5.802, 1.162, 7.839], [7.736, 5.824, 8.02], [3.868, 5.824, 8.02], [1.934, 5.338, 8.497], [5.802, 5.338, 8.497], [7.737, 7.782, 8.84], [3.868, 7.782, 8.84], [1.934, 14.047, 8.973], [5.802, 14.047, 8.973], [1.934, 11.832, 9.39], [5.802, 11.832, 9.39], [7.737, 13.71, 9.492], [3.868, 13.71, 9.492], [7.737, 11.438, 9.862], [3.868, 11.438, 9.862], [1.933, 3.105, 10.029], [5.802, 3.105, 10.029], [7.737, 5.566, 10.435], [3.868, 5.566, 10.435], [1.934, 5.056, 10.703], [5.803, 5.056, 10.703], [0.0, 9.701, 10.712], [3.869, 9.701, 10.712], [0.0, 7.664, 10.85], [3.869, 7.664, 10.85], [1.934, 0.124, 11.139], [5.803, 0.124, 11.139], [1.934, 7.185, 11.331], [5.803, 7.185, 11.331], [0.009, 14.161, 11.583], [3.863, 14.158, 11.538], [-0.039, 12.139, 11.789], [3.873, 12.129, 11.774], [1.947, 2.324, 11.849], [5.792, 2.303, 11.846], [7.74, 1.775, 12.172], [3.861, 1.725, 12.134], [2.032, 4.169, 12.5], [5.738, 4.172, 12.488], [7.723, 10.344, 12.617], [3.863, 10.34, 12.599], [7.722, 8.107, 13.016], [3.855, 8.121, 12.977], [1.924, 10.002, 13.106], [5.794, 9.978, 13.106], [1.928, 7.837, 13.535], [5.771, 7.778, 13.555], [7.932, 14.122, 13.62], [3.829, 14.062, 13.578], [1.977, 2.021, 14.143], [5.775, 2.008, 14.008], [7.74, 1.527, 14.332], [3.883, 1.436, 14.313], [1.962, 6.109, 14.486], [5.674, 6.037, 14.489], [1.902, 4.105, 14.65], [5.832, 4.07, 14.606], [7.731, 11.102, 14.623], [3.866, 11.077, 14.608], [7.749, 3.763, 14.921], [4.013, 3.423, 15.659], [1.934, 10.632, 15.13], [5.787, 10.566, 15.113], [1.962, 8.584, 15.538], [5.651, 8.485, 15.48], [7.722, 13.109, 15.238], [3.907, 13.048, 15.183], [1.954, 12.723, 15.688], [5.798, 12.572, 15.765], [7.093, 0.544, 15.995], [4.08, 0.415, 16.09], [1.768, 6.734, 16.406], [5.777, 6.585, 16.474], [7.646, 6.233, 16.929], [3.325, 6.734, 17.669], [2.306, 7.683, 18.981], [4.721, 7.407, 18.681], [5.458, 9.322, 17.15], [3.912, 11.261, 17.469], [2.623, 14.154, 17.075], [7.39, 7.402, 18.475], [7.646, 10.082, 17.402], [6.302, 11.979, 17.496], [5.641, 14.198, 16.925], [4.036, 16.481, 17.016], [2.792, 18.5, 17.028], [2.184, 9.538, 17.275], [9.24, 12.032, 17.403], [8.074, 14.339, 17.409], [6.809, 16.432, 17.189], [5.282, 18.446, 17.162], [1.509, 16.485, 17.178], [7.872, 18.628, 16.935], [0.324, 5.429, 19.113], [2.968, 5.421, 18.947], [3.901, 9.501, 19.004], [2.52, 11.295, 19.232], [1.744, 13.644, 19.198], [5.476, 5.357, 19.119], [6.239, 9.204, 19.236], [5.264, 11.388, 19.295], [4.196, 13.663, 19.022], [2.911, 15.748, 18.974], [1.554, 17.989, 18.959], [8.605, 9.242, 19.188], [7.828, 11.479, 19.204], [6.737, 13.72, 19.135], [5.385, 15.789, 18.978], [4.049, 17.876, 19.126], [8.123, 15.91, 19.118], [6.789, 17.986, 18.993], [3.263, 7.396, 20.927], [5.842, 7.396, 20.927], [4.983, 9.814, 20.927], [4.123, 12.231, 20.927], [3.263, 14.648, 20.927], [8.421, 7.396, 20.927], [7.562, 9.814, 20.927], [6.702, 12.231, 20.927], [5.842, 14.648, 20.927], [4.983, 17.066, 20.927], [4.123, 19.483, 20.927], [2.403, 9.814, 20.927], [9.281, 12.231, 20.927], [8.421, 14.648, 20.927], [7.562, 17.066, 20.927], [6.702, 19.483, 20.927], [2.403, 17.066, 20.927], [9.281, 19.483, 20.927], [2.403, 6.188, 22.946], [4.982, 6.188, 22.946], [4.123, 8.605, 22.946], [3.263, 11.022, 22.946], [2.403, 13.44, 22.946], [7.562, 6.188, 22.946], [6.702, 8.605, 22.946], [5.842, 11.022, 22.946], [4.982, 13.44, 22.946], [4.123, 15.857, 22.946], [3.263, 18.274, 22.946], [9.281, 8.605, 22.946], [8.421, 11.022, 22.946], [7.562, 13.44, 22.946], [6.702, 15.857, 22.946], [5.842, 18.274, 22.946], [9.281, 15.857, 22.946], [8.421, 18.274, 22.946]]}, "structure_relaxed_by_DFT": {"cell_angstrom": [[7.737, 0.0, 0.0], [0.0, 14.504, 0.0], [0.0, 0.0, 28.446]], "elements": ["N", "N", "Ta", "Ta", "N", "N", "N", "N", "Ta", "Ta", "N", "N", "Ta", "Ta", "N", "N", "N", "N", "Ta", "Ta", "N", "N", "Ta", "Ta", "N", "N", "N", "N", "Ta", "Ta", "N", "N", "N", "N", "Ta", "Ta", "N", "N", "N", "N", "Ta", "Ta", "N", "N", "Ta", "Ta", "N", "N", "N", "N", "Ta", "Ta", "N", "N", "Ta", "Ta", "N", "N", "N", "N", "Ta", "Ta", "N", "N", "N", "N", "Ta", "Ta", "N", "N", "N", "N", "Ta", "Ta", "N", "N", "Ta", "Ta", "N", "N", "N", "N", "Ta", "Ta", "N", "N", "Ta", "Ta", "N", "N", "N", "N", "Ta", "Ta", "N", "N", "Fe", "Fe", "Fe", "Fe", "Fe", "Fe", "Fe", "Fe", "Fe", "Fe", "Fe", "Fe", "Fe", "Fe", "Fe", "Fe", "Fe", "Fe", "Fe", "Fe", "Fe", "Fe", "Fe", "Fe", "Fe", "Fe", "Fe", "Fe", "Fe", "Fe", "Fe", "Fe", "Fe", "Fe", "Fe", "Fe", "Fe", "Fe", "Fe", "Fe", "Fe", "Fe", "Fe", "Fe", "Fe", "Fe", "Fe", "Fe", "Fe", "Fe", "Fe", "Fe", "Fe", "Fe", "Fe", "Fe", "Fe", "Fe", "Fe", "Fe", "Fe", "Fe", "Fe", "Fe", "Fe", "Fe", "Fe", "Fe", "Fe", "Fe", "Fe", "Fe"], "positions_angstrom": [[3.867, 0.486, 5.5], [7.736, 0.486, 5.5], [1.933, 0.305, 6.056], [5.802, 0.305, 6.056], [7.736, 6.814, 6.424], [3.868, 6.814, 6.424], [1.934, 9.302, 6.699], [5.802, 9.302, 6.699], [7.737, 8.591, 7.091], [3.868, 8.591, 7.091], [1.933, 13.097, 6.981], [5.802, 13.097, 6.981], [1.934, 11.202, 7.47], [5.802, 11.202, 7.47], [7.736, 3.656, 7.608], [3.868, 3.656, 7.608], [7.737, 10.793, 7.864], [3.868, 10.793, 7.864], [1.933, 3.276, 8.118], [5.802, 3.276, 8.118], [1.933, 1.162, 7.839], [5.802, 1.162, 7.839], [7.736, 5.824, 8.02], [3.868, 5.824, 8.02], [1.934, 5.338, 8.497], [5.802, 5.338, 8.497], [7.737, 7.782, 8.84], [3.868, 7.782, 8.84], [1.934, 14.047, 8.973], [5.802, 14.047, 8.973], [1.934, 11.832, 9.39], [5.802, 11.832, 9.39], [7.737, 13.71, 9.492], [3.868, 13.71, 9.492], [7.737, 11.438, 9.862], [3.868, 11.438, 9.862], [1.933, 3.105, 10.029], [5.802, 3.105, 10.029], [7.737, 5.566, 10.435], [3.868, 5.566, 10.435], [1.934, 5.056, 10.703], [5.803, 5.056, 10.703], [0.0, 9.701, 10.712], [3.869, 9.701, 10.712], [0.0, 7.664, 10.85], [3.869, 7.664, 10.85], [1.934, 0.124, 11.139], [5.803, 0.124, 11.139], [1.934, 7.185, 11.331], [5.803, 7.185, 11.331], [-0.002, 14.158, 11.592], [3.869, 14.156, 11.567], [0.024, 12.138, 11.772], [3.849, 12.125, 11.771], [1.939, 2.288, 11.834], [5.796, 2.286, 11.827], [7.741, 1.764, 12.109], [3.863, 1.737, 12.124], [1.997, 4.186, 12.477], [5.744, 4.176, 12.466], [7.735, 10.355, 12.614], [3.878, 10.343, 12.604], [7.744, 8.094, 13.012], [3.862, 8.117, 12.987], [1.934, 9.956, 13.139], [5.809, 9.996, 13.09], [1.941, 7.766, 13.503], [5.796, 7.787, 13.562], [7.659, 14.095, 13.63], [3.932, 14.066, 13.578], [1.941, 1.969, 14.056], [5.784, 1.99, 14.021], [7.718, 1.489, 14.331], [3.874, 1.458, 14.353], [2.024, 6.145, 14.58], [5.707, 6.07, 14.457], [1.938, 4.111, 14.534], [5.784, 4.079, 14.544], [7.725, 11.146, 14.54], [3.895, 11.058, 14.586], [7.741, 3.783, 14.868], [3.864, 3.559, 15.315], [1.943, 10.605, 15.102], [5.818, 10.557, 15.125], [1.952, 8.651, 15.697], [5.766, 8.55, 15.5], [7.742, 13.084, 15.278], [3.892, 13.048, 15.176], [1.955, 12.696, 15.622], [5.79, 12.497, 15.928], [7.668, 0.656, 16.117], [4.016, 0.432, 16.071], [1.971, 6.746, 16.586], [5.784, 6.684, 16.46], [7.752, 6.334, 16.951], [3.912, 5.956, 17.13], [2.241, 7.59, 19.313], [4.787, 7.482, 18.887], [5.704, 9.284, 17.37], [4.327, 11.537, 17.499], [2.885, 13.976, 17.442], [7.434, 7.505, 18.503], [8.308, 9.494, 17.273], [6.887, 11.689, 17.522], [5.516, 14.022, 17.318], [4.001, 16.447, 17.259], [2.629, 18.571, 17.152], [3.092, 9.3, 17.333], [9.475, 11.746, 17.46], [8.169, 14.108, 17.617], [6.635, 16.505, 17.25], [5.089, 18.673, 17.246], [1.364, 16.424, 17.3], [7.729, 18.796, 16.867], [0.709, 5.545, 19.157], [3.293, 5.564, 19.08], [4.115, 9.563, 19.479], [3.075, 11.69, 19.513], [1.761, 13.763, 19.553], [5.909, 5.543, 19.398], [6.734, 9.483, 19.505], [5.65, 11.606, 19.542], [4.314, 13.769, 19.439], [2.873, 15.863, 19.417], [1.673, 17.967, 19.373], [9.26, 9.709, 19.449], [8.194, 11.747, 19.506], [6.806, 13.759, 19.51], [5.452, 15.891, 19.399], [4.233, 17.978, 19.441], [8.024, 15.855, 19.485], [6.875, 17.954, 19.265], [3.622, 7.628, 21.521], [6.202, 7.628, 21.521], [5.342, 10.045, 21.521], [4.482, 12.462, 21.521], [3.622, 14.879, 21.521], [8.781, 7.628, 21.521], [7.921, 10.045, 21.521], [7.061, 12.462, 21.521], [6.202, 14.879, 21.521], [5.342, 17.297, 21.521], [4.482, 19.714, 21.521], [2.763, 10.045, 21.521], [9.64, 12.462, 21.521], [8.781, 14.879, 21.521], [7.921, 17.297, 21.521], [7.061, 19.714, 21.521], [2.763, 17.297, 21.521], [9.64, 19.714, 21.521], [2.763, 6.419, 23.54], [5.342, 6.419, 23.54], [4.482, 8.836, 23.54], [3.622, 11.254, 23.54], [2.763, 13.671, 23.54], [7.921, 6.419, 23.54], [7.061, 8.836, 23.54], [6.202, 11.254, 23.54], [5.342, 13.671, 23.54], [4.482, 16.088, 23.54], [3.622, 18.505, 23.54], [9.64, 8.836, 23.54], [8.781, 11.254, 23.54], [7.921, 13.671, 23.54], [7.061, 16.088, 23.54], [6.202, 18.505, 23.54], [9.64, 16.088, 23.54], [8.781, 18.505, 23.54]]}, "notes_on_the_results": {"warnings": ["The first layer's atoms have moved sideways against one another by 0.9 Å in rms, so that layer has turned or rearranged under the rest of the film, and the results are for that structure. In PET-MAD this placing takes 3.26 J/m² to part, against a median of 3.09 for all 16.", "Relaxed from where they part, the two sides would give 2.81 J/m². The work to part is less, since a side lies lower when it's relaxed as it was first made.", "In every placing that PET-MAD tried, some atom left its layer, so this interface is not abrupt."]}, "run_times": ["search of a film's placings with PET-MAD (168 atoms): 445 s on 16 vCPUs (AMD EPYC).", "r²SCAN+rVV10 relaxation of a slab (168 atoms): 3,339 s on 60 vCPUs (Intel Xeon).", "r²SCAN+rVV10 relaxation of a slab, 5 runs (72 to 96 atoms): 122 to 1,852 s each on 16 vCPUs (Intel Xeon).", "r²SCAN+rVV10 levels of a slab (168 atoms): 173 s on 60 vCPUs (Intel Xeon)."]}